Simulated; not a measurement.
{"formula": "RbBiGeS4", "space_group": "P2_1/c", "property": "the gap in a hybrid whose exact exchange follows the crystal's screening at every distance", "method": {"name": "a range-separated dielectric-dependent hybrid, starting from the crystal as relaxed in r²SCAN+rVV10", "program": "dft", "run_in": "DD-RSH-CAM with spin–orbit coupling", "in_general": "DD-RSH-CAM (Chen et al., 2018, Phys. Rev. Materials 2, 073803) has full exact exchange at short range, and at long range a share 1/ε∞, by r²SCAN. Elements beyond Ni bring spin–orbit coupling, except beside some lanthanides. Zero-point motion is omitted. On 37 semiconductors without O or Cu, at measured cells, its mean error was 0.16 eV, and plain HSE06's 0.22. Many oxides' gaps are 0.5 to 1 eV too wide. The DFT code gives the permittivity, the screening and the levels. Our own scripts fit the range, and find the band edges, taking levels between the k-mesh's points from a like hybrid of shorter range."}, "caution": "Some of these results are doubtful; see the notes after them.", "values": {"band_gap_by_DD-RSH-CAM_in_eV": 2.68, "excess_of_the_least_direct_gap_over_the_band_gap_by_DD-RSH-CAM_in_eV": 0.19, "electronic_permittivity_by_r²SCAN": 5.7, "inverse_range_of_the_screening_in_Å⁻¹": 1.19}, "structure": {"cell": {"a": 6.57, "b": 6.784, "c": 17.804, "beta": 108.32}, "sites": [["Rb", "4e", 0.225, 0.2505, 0.466], ["Bi", "4e", 0.2626, 0.2052, 0.2205], ["Ge", "4e", 0.2936, 0.7306, 0.8413], ["S", "4e", 0.0859, 0.7527, 0.4167], ["S", "4e", 0.0858, 0.6734, 0.7174], ["S", "4e", 0.4735, 0.5124, 0.1355], ["S", "4e", 0.5025, 0.0037, 0.1445]], "relaxed_in": "r²SCAN+rVV10", "starting_structure": "a measured one from the Crystallography Open Database"}, "notes_on_the_results": {"notes": ["The DFT code calculated the crystal as relaxed in r²SCAN+rVV10, with no atom moved, and made its orbitals self-consistent in the dielectric-dependent hybrid DD-RSH-CAM. Here its share of exact exchange falls from 100% at short range to 17.5% at long range, and the rest is PBE's. The share is half way down when two electrons are 0.40 Å apart.", "The share at long range is the inverse of the electronic permittivity, which by perturbation theory in r²SCAN is 5.70, the mean of the principal values 4.27, 6.18 and 6.67. One share is a rough description of screening that differs so much by direction.", "The inverse range, μ = 1.19 Å⁻¹, is fitted to the screening, as calculated at 1730 wavevectors in the random-phase approximation on r²SCAN's bands.", "Band gap in DD-RSH-CAM, with spin–orbit coupling: 2.68 eV, indirect, from a point near k = (0.21, 0.17, −0.46) to the zone-boundary point k = (0.5, 0, 0). The least direct gap is 2.86 eV, at the zone-boundary point k = (0.5, 0, 0). Without the coupling the band gap is 3.06 eV. The change that the coupling makes was found on a coarser k-mesh. Here k is in the reciprocal axes of the conventional cell."]}, "run_times": {"this_calculation": ["r²SCAN DFPT permittivity and Born charges with their ground state (28 atoms, 24 k-points, further k-points of its own for the field's response): 47 s on 16 vCPUs (AMD EPYC).", "RPA@r²SCAN dielectric matrix at one q-point with its ground state (28 atoms, 2 k-points, 3,143 empty bands, 100 eV screening cutoff): 7.9 min on 16 vCPUs (Intel Xeon).", "DD-RSH-CAM single point (28 atoms, 18 k-points): 2.7 min on 32 vCPUs (AMD EPYC).", "DD-RSH-CAM single point (28 atoms, 9 k-points): 2.5 min on 16 vCPUs (AMD EPYC).", "DD-RSH-CAM's screened stand-in single point with band energies (28 atoms, 18 k-points, bands at 7 k-points): 7.9 min on 32 vCPUs (AMD EPYC).", "DD-RSH-CAM's screened stand-in single point with band energies (28 atoms, 9 k-points, bands at 8 k-points): 15 min on 16 vCPUs (Intel Xeon).", "r²SCAN+SOC single point with band energies (28 atoms, 12 k-points, with a search for the band edges over many further k-points): 60 s on 16 vCPUs (Intel Xeon).", "DD-RSH-CAM+SOC single point (28 atoms, 9 k-points): 30 min on 32 vCPUs (AMD EPYC).", "DD-RSH-CAM's screened stand-in+SOC single point with band energies (28 atoms, 9 k-points, bands at 3 k-points): 2.5 h on 8 vCPUs (AMD EPYC).", "Together these used 49 vCPU-hours."]}}